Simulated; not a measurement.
{"formula": "VMoIr2", "space_group": "P4/mmm", "property": "orbital make-up of the electronic states", "method": {"name": "r²SCAN, with Löwdin's projections of the states", "program": "our DFT code", "known_error": "In our tests on 61 crystals, our DFT code and VASP agreed within 0.05 eV on a centre and 1 point on a share nine times in ten, but another choice of orbitals often changes a share by 10 to 60% of itself, and typically moves a centre by 0.1 eV, or by 0.3 for an early metal's d and 0.7 for a metal's p."}, "notes": ["Our DFT code projects the states on free atoms' orbitals, made orthogonal by Löwdin's method, and our own script averages over energy, so counts and shares are approximate.", "A shell's centre is the mean energy of the middle 80% of its filled states, over all its element's atoms, and its marks are the means around their 10% and 90% points. Its count includes its share of the bonds, so a formally empty shell has one too.", "Energies are from the Fermi level, and states are counted down to −12 eV, or −17 for V 3d and Mo 4d. A shell may have gaps between its marks, so its centre is a mean and needn't be a level. Weight in a distant band can pull a mark far out, and the centre too.", "Densities of states are of both spins, and are converged to about 5%, except beside narrow peaks and in dips. Those at the Fermi level are averaged over about 0.1 eV, so beside a steep edge they take in its tail.", "The rest of the states lies in shells that aren't named, such as most elements' outer s, or in no orbital, as between the atoms. Most metals' empty p shells aren't projected on, so their neighbours' counts and shares take in part of that weight.", "These states are calculated without spin–orbit coupling, which would split Ir 5d."], "values": {"filled_shells": {"V 3d": {"electrons_per_atom": 3.8, "centre_eV": -1.95, "lower_mark_eV": -5.2, "upper_mark_eV": -0.3}, "Mo 4d": {"electrons_per_atom": 5.2, "centre_eV": -2.96, "lower_mark_eV": -5.8, "upper_mark_eV": -0.5}, "Ir 5d": {"electrons_per_atom": 7.9, "centre_eV": -3.49, "lower_mark_eV": -5.6, "upper_mark_eV": -1.0}}, "states_at_the_fermi_level_per_eV_per_atom": 0.82, "mean_states_per_eV_per_atom_in_ranges_from_the_fermi_level": {"−1.5 to 0 eV": 1.1, "−0.3 to 0 eV": 1.0, "0 to 0.3 eV": 0.65, "0 to 1.5 eV": 0.8}, "shares_at_the_fermi_level_percent": {"Ir 5d": 32, "V 3d": 31, "Mo 4d": 27, "the rest": 10}, "states_at_the_fermi_level_per_eV_per_atom_of_its_element": {"V 3d": 1.03, "Mo 4d": 0.89, "Ir 5d": 0.52}}, "structure": {"cell": {"a": 3.865, "c": 3.806}, "sites": [["V", "1a", 0, 0, 0], ["Mo", "1c", 0.5, 0.5, 0], ["Ir", "2e", 0, 0.5, 0.5]], "relaxed_in": "r²SCAN", "starting_structure": "a calculated one from the Alexandria database"}, "ground_state": {"method": "r²SCAN", "program": "our DFT code", "energy_above_hull_meV_per_atom": 53, "magnetic_order": "none"}, "notes_on_the_results": {"notes": ["Within 1.5 eV of the Fermi level the density of states, per eV and atom and averaged over about 0.1 eV, is highest (1.30) at −1.15 eV. Within 1.5 eV of the Fermi level it is lowest (0.48) at +0.45 eV."]}, "run_times": {"this_property": ["Our DFT code, r²SCAN single point with density of states (4 atoms, 9×9×9 k-mesh, 17×17×17 k-mesh for the density of states): 27 s on 4 vCPUs (AMD EPYC)."]}}